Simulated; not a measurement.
{"formula": "CoO", "space_group": "R-3m", "property": "orbital make-up of the electronic states", "method": {"name": "r²SCAN+U (U = 2.3 eV on Co), with Löwdin's projections of the states", "program": "our DFT code", "known_error": "In our tests on eleven compounds of Cr to Ni, VASP's U, which acts on other orbitals than our DFT code's, gave the d states 1 to 9 points more of the valence edge, in one made the lowest empty state another band's, and moved the d states' centre up by up to 0.4 eV and the anion's p down by up to 0.6 in the five where those were compared, while another choice of orbitals often changes a share by 10 to 60% of itself."}, "notes": ["Our DFT code projects the states on free atoms' orbitals, made orthogonal by Löwdin's method, and our own script averages over energy, so counts and shares are approximate.", "A shell's centre is the mean energy of the middle 80% of its filled states, over all its element's atoms, and its marks are the means around their 10% and 90% points. Its count includes its share of the bonds, so a formally empty shell has one too.", "What a shell has below the lowest energy that is counted, as in the 2s bands of N, O and F, is left out, so its count can be short.", "Energies are from the valence-band top, and states are counted down to −12 eV. A shell may have gaps between its marks, so its centre is a mean and needn't be a level. Weight in a distant band can pull a mark far out, and the centre too.", "The U lowers the filled states of the shell that it acts on and raises the empty ones, so these figures depend on its size.", "The shares of the highest filled and the lowest empty state are means over any states that are degenerate with them. Those within 0.3 eV can differ, since a flatter band nearby can outweigh that state.", "The rest of the states lies in shells that aren't named, such as most elements' outer s, or in no orbital, as between the atoms. Most metals' empty p shells aren't projected on, so their neighbours' counts and shares take in part of that weight.", "The remaining notes are on the crystal's structure and ground state.", "In our tests on oxides, the gap in r²SCAN with a U missed measured ones by 0.5 eV on average, and was about as often too wide as too narrow.", "r²SCAN+U can choose the wrong magnetic order, or give one to a crystal that really has none.", "With a U, an order of the d orbitals can distort a crystal far more than it really does."], "caution": "The crystal's structure or ground state is in some doubt; see the notes after the results.", "structure": {"cell": {"a": 3.025, "c": 7.321}, "sites": [["Co", "3a", 0, 0, 0], ["O", "3b", 0, 0, 0.5]], "relaxed_in": "r²SCAN+U (U = 2.3 eV on Co)", "starting_structure": "a measured one from the Crystallography Open Database"}, "values": {"filled_shells": {"Co 3d": {"electrons_per_atom": 7.2, "centre_eV": -2.92, "lower_mark_eV": -5.6, "upper_mark_eV": -0.7}, "O 2p": {"electrons_per_atom": 5.3, "centre_eV": -3.7, "lower_mark_eV": -6.2, "upper_mark_eV": -0.9}}, "shares_within_0.3_eV_of_the_valence_band_top_percent": {"Co 3d": 65, "O 2p": 34, "the rest": 1}, "shares_within_0.3_eV_of_the_conduction_band_bottom_percent": {"Co 3d": 90, "O 2p": 5, "the rest": 5}, "shares_of_the_highest_filled_state_percent": {"Co 3d": 68, "O 2p": 32}, "shares_of_the_lowest_empty_state_percent": {"Co 3d": 89, "O 2p": 3, "the rest": 8}}, "ground_state": {"method": "r²SCAN+U", "program": "our DFT code", "energy_above_hull_meV_per_atom": 0, "magnetic_order": "antiferromagnetic"}, "notes_on_the_results": {"notes": ["The remaining notes are on the crystal's structure and ground state.", "The crystal's structure is within 0.1 Å of space group Fm-3m.", "The crystal's relaxation began in space group Fm-3m with 2 atoms in the primitive cell, and didn't keep that symmetry.", "The lowest calculated mixture of competing phases rests on the fitted energy of Co, with which that metal's compounds are usually off by 0.1 eV for each of its atoms, and seldom by over 0.3. Alloys and other metal-rich compounds of Co are left out in r²SCAN+U, and one of them might lower the mixture.", "The electrons with a U may settle in several states, and this is the lowest that a search found in this cell."]}, "run_times": {"this_property": ["Our DFT code, r²SCAN+U single point with density of states (4 atoms, 10×10×10 k-mesh, 22×22×22 k-mesh for the density of states, spin-polarised): 18 s on 16 vCPUs (AMD EPYC)."]}}